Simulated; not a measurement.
{"formula": "KMgCl3", "space_group": "P4/mbm", "property": "effective masses", "method": {"name": "r²SCAN without spin–orbit coupling or phonons, as the bare bands' conductivity masses, averaged over each edge's carriers at 300 K", "program": "The DFT code and BoltzTraP2 26.3.1", "known_error": "In our tests against HSE06 with spin–orbit coupling, r²SCAN's mean masses were 8% off for the electrons of 12 semiconductors and 13% off for the holes of nine, which were mostly too light."}, "notes": ["A carrier's mass is the harmonic mean over directions.", "The distance to the next band is the least at one k-point, among the states within 0.1 eV of the edge.", "The remaining notes are on the crystal's structure and ground state.", "The gap of a halide in r²SCAN is typically 25 to 35% too narrow, by our tests."], "caution": "The crystal's structure or ground state is in some doubt; see the notes after the results.", "structure": {"cell": {"a": 6.912, "c": 5.058}, "sites": [["K", "2c", 0, 0.5, 0.5], ["Mg", "2a", 0, 0, 0], ["Cl", "2b", 0, 0, 0.5], ["Cl", "4g", 0.2006, 0.7006, 0]], "relaxed_in": "r²SCAN", "starting_structure": "a calculated one from the Materials Cloud three-dimensional crystals database, as copied in the data set Massive Atomic Diversity"}, "values": {"electron_mass_mₑ": 0.43, "electron_masses_by_direction_mₑ": {"in the ab plane": 0.44, "along c": 0.4}, "electron_density_of_states_mass_mₑ": 0.42, "effective_density_of_conduction_states_at_300_K_per_cm3": 6.8e+18, "conduction_bottom_at": "Γ", "distance_to_the_next_conduction_band_eV": 1.08, "hole_mass_mₑ": 1.8, "hole_masses_by_direction_mₑ": {"in the ab plane": 2.8, "along c": 1.0}, "hole_density_of_states_mass_mₑ": 4.1, "effective_density_of_valence_states_at_300_K_per_cm3": 2.1e+20, "valence_top_at": "Z", "distance_to_the_next_valence_band_eV": 0.0}, "ground_state": {"method": "r²SCAN", "program": "dft", "energy_above_hull_meV_per_atom": 13, "magnetic_order": "none"}, "notes_on_the_results": {"notes": ["Two bands meet at the valence top.", "The remaining notes are on the crystal's structure and ground state.", "The crystal lies 13 meV per atom above another structure of this formula, one from Alexandria in space group Pnma."]}, "run_times": {"this_property": ["r²SCAN single point with band energies, 2 runs (10 atoms, 48 k-points): 12 s (bands at 30 k-points) and 16 s (bands at 60 k-points) on 4 vCPUs (AMD EPYC).", "r²SCAN single point with band energies, 4 runs (10 atoms, 48 k-points): from 7 s (bands at 133 k-points) to 12 s (bands at 320 k-points) on 16 vCPUs (AMD EPYC), summing to 35 s.", "BoltzTraP2, band interpolation and Boltzmann transport (10 atoms, 7 bands, 432 irreducible k-points): 13 s on 4 vCPUs (Intel Xeon).", "Together these used 12 vCPU-minutes."]}}